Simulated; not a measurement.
{"material": "amorphous SiO₂/largely crystalline HfO₂ with an oxide layer of 50% Ga and 50% Yb", "family": "dipole layers between amorphous silica and largely crystalline hafnia", "design": {"dopant": "Ga", "codopant": "Yb", "share": 50}, "added_cations_1e14_per_cm2": {"Ga": 3.63, "Yb": 3.63}, "method": "Learned potentials made this structure. NEP89 quenched the two films, and PET-MAD relaxed them, and then, with every mass set to 25 u, melted the middle of the stack at 5000 K, held it at 3200 K for 4.5 ps, cooled it to 1400 K in 9 ps and then to 100 K, and relaxed it. r²SCAN in VASP at 420 eV (PAW, Γ point, dipole correction) then relaxed it for up to 12 steps, towards 0.12 eV/Å. Atoms tagged 0 stayed where the potentials put them, and those tagged 2 moved as one body. A threshold shift is the vacuum step of a blank, which is the same stack with a layer of HfO₂, less this stack's. The learned potential is poor for open 4f shells, so it melted Lu in place of Yb, and only the DFT relaxation tells the two apart. There Yb is trivalent, with its 4f electrons held in the core, so their levels are left out of the gap. Our DFT code has no PAW file of Eu, Gd or Yb with 4f in the core, so VASP calculated these cells. The undoped ones are our DFT code's.", "check_against_measurements": "This method missed its check: for six elements, differences between mean shifts were 0.32 V off, where 0.25 was allowed and predicting no change gives 0.44. That supports a large change's direction, and not its size. The other quantities are unchecked. No measured shift was compared for Ga. No measured shift was compared for Yb.", "limits": "There is no silicon channel, gate metal or fixed charge, and the layer was put at the interface by hand. The potentials have no explicit long-range electrostatics. PET-MAD's energies favour large dipoles more than r²SCAN's do, so it probably exaggerates differences between layers. The slab's free faces can set its gap. The melt's height is fixed by an assumed volume for each oxide, which the added thickness mostly repeats.", "note": "This is one small glass. Its step scatters from glass to glass by 0.6 to 1.2 V, depending on the layer, so only the mean of many is a prediction. A state's shares are of its weight inside VASP's PAW spheres, and another division would give other shares.", "zero_of_the_shifts": "The blank only adds HfO₂ to HfO₂, which should shift nothing, yet its vacuum step lies 0.26 ± 0.05 V from that of the stack with no layer, for an unknown cause. So the zero of these shifts is unsure by about that much, and those from the blank were mostly more negative than the measured ones.", "threshold_shift_of_all_cells_V": {"mean": 0.029, "standard_error": 0.077, "cells": 128, "mean_from_the_stack_with_no_layer": 0.294}, "r2SCAN": {"vacuum_step_hafnia_less_silica_eV": -1.512, "slab_gap_eV": 4.199, "highest_filled_state_shares": {"O": 0.92, "Si": 0.0, "Hf": 0.08, "Yb": 0.0, "Ga": 0.0}, "lowest_empty_state_shares": {"O": 0.15, "Si": 0.0, "Hf": 0.83, "Yb": 0.01, "Ga": 0.01}, "threshold_shift_V": -0.032, "largest_force_left_eV_per_angstrom": 0.085, "dopants": {"Ga": {"effective_coordination_number": 4.1, "oxygen_bond_angstrom": 1.884, "share_of_its_oxygens_on_Si": 0.33, "share_of_its_oxygens_on_Hf": 0.53}, "Yb": {"effective_coordination_number": 5.61, "oxygen_bond_angstrom": 2.232, "share_of_its_oxygens_on_Si": 0.48, "share_of_its_oxygens_on_Hf": 0.62}}, "Si_O_Si_bridges": 38, "oxygens_on_one_Si": 20, "O_O_bonds": 0}, "structure_from_the_learned_potentials": {"cell_angstrom": [10.5, 10.5, 29.0], "elements": "O Si Si Si O O O Si O O O O O O O Si O O Si Si O O Si O O Si O O Si O Si O Si O Si O O O Si O O O O O Si Si O O O Si O O O O Si O O Si O O O O O Si O Si O Si Si Si O O O O O Hf O Hf O O Hf Hf Hf Hf Hf O O O Hf O O O O Hf O Hf O O O O O O O O O O O O O Hf O Hf Hf O Hf Hf O O O O Hf Hf O O O Hf O O Hf O Hf Hf Hf O O O Hf O O O O Hf O O O Yb O Yb O Ga Ga O Ga O O O Yb O O Yb O O O Ga", "tags": "11101010011010101100010010001110100001111110111101101010100001010011101011112111111121212122222122121222122212212221111121112221112222112212212111111111111111111111", "positions_angstrom": [[9.781, 4.864, 12.905], [6.096, 10.006, 10.186], [2.018, 7.47, 11.961], [6.634, 8.382, 7.515], [5.857, 3.014, 10.581], [3.826, 2.789, 8.83], [4.986, 0.631, 9.748], [9.465, 2.589, 8.282], [0.504, 2.255, 7.818], [5.173, 7.062, 13.252], [1.119, 7.786, 10.63], [0.215, 10.23, 7.776], [7.335, 0.381, 10.76], [9.564, 5.928, 6.095], [5.36, 9.263, 11.45], [0.152, 10.073, 6.14], [0.364, 2.737, 11.871], [7.87, 4.474, 11.207], [8.408, 1.641, 5.846], [4.251, 2.934, 7.29], [5.741, 6.997, 7.516], [3.278, 3.508, 16.365], [5.97, 5.375, 7.437], [7.142, 5.053, 6.374], [7.848, 6.418, 13.177], [5.689, 0.572, 6.108], [8.088, 7.968, 6.971], [10.138, 7.206, 8.405], [10.431, 1.6, 10.84], [8.44, 2.684, 15.455], [6.454, 4.497, 10.427], [8.391, 1.663, 7.48], [4.56, 2.15, 10.134], [6.766, 9.087, 8.957], [2.854, 0.858, 6.153], [1.548, 0.157, 5.481], [4.211, 0.313, 5.438], [1.144, 0.914, 10.011], [0.049, 6.728, 9.937], [5.7, 5.825, 10.964], [4.675, 4.462, 12.81], [7.983, 9.206, 12.614], [2.192, 4.007, 13.039], [4.683, 4.481, 6.99], [8.608, 5.678, 11.993], [3.681, 2.165, 15.612], [2.55, 1.003, 15.826], [9.34, 2.242, 9.837], [3.076, 2.492, 6.228], [2.877, 8.017, 16.655], [0.709, 5.247, 10.185], [6.43, 4.784, 8.873], [9.211, 6.715, 10.897], [9.149, 4.119, 7.886], [4.671, 5.952, 12.182], [2.651, 0.53, 7.764], [3.262, 6.468, 11.552], [9.586, 7.378, 6.872], [9.504, 0.503, 5.447], [8.792, 3.213, 5.447], [6.974, 1.133, 5.257], [3.589, 2.337, 11.436], [6.045, 9.573, 6.602], [0.968, 1.312, 15.821], [5.433, 1.809, 7.144], [8.686, 4.574, 6.392], [9.714, 0.558, 11.852], [8.13, 0.206, 12.147], [3.578, 3.257, 12.796], [1.196, 0.878, 8.397], [3.684, 8.914, 17.811], [10.424, 8.464, 5.975], [8.642, 2.76, 20.079], [0.211, 0.477, 14.626], [2.337, 4.562, 19.075], [7.715, 8.127, 14.23], [10.171, 1.274, 21.928], [3.451, 6.301, 19.35], [10.368, 5.316, 15.813], [9.471, 8.395, 17.652], [5.197, 1.321, 18.322], [10.334, 8.486, 19.529], [8.21, 6.707, 18.143], [7.011, 9.408, 19.622], [6.671, 5.053, 23.316], [1.721, 7.668, 20.039], [4.922, 9.005, 23.681], [1.137, 10.073, 19.5], [4.922, 7.637, 22.21], [5.112, 5.271, 19.214], [3.166, 3.802, 21.731], [6.67, 6.52, 21.922], [10.174, 3.802, 21.734], [10.17, 5.051, 23.319], [3.169, 1.273, 21.925], [5.713, 8.645, 16.628], [4.918, 3.755, 23.681], [1.423, 9.001, 23.682], [5.034, 1.516, 16.225], [10.17, 6.521, 21.926], [4.489, 7.846, 20.135], [1.423, 3.754, 23.693], [1.42, 0.944, 23.743], [8.42, 0.948, 23.742], [2.644, 8.758, 12.709], [8.417, 6.199, 23.74], [6.678, 3.8, 21.733], [4.922, 0.946, 23.735], [4.871, 2.685, 20.056], [4.921, 2.386, 22.21], [6.678, 9.05, 21.727], [9.927, 4.459, 19.763], [1.42, 7.636, 22.208], [1.42, 6.198, 23.74], [8.421, 7.638, 22.208], [4.563, 8.888, 13.217], [3.198, 1.217, 18.776], [8.785, 10.284, 19.509], [10.297, 3.521, 17.987], [1.209, 2.511, 20.173], [10.171, 10.298, 23.314], [3.172, 9.656, 19.691], [7.843, 4.979, 17.311], [4.013, 8.081, 15.504], [3.172, 6.522, 21.926], [6.673, 10.301, 23.312], [10.173, 9.05, 21.726], [8.286, 9.832, 15.445], [6.598, 3.978, 19.538], [8.414, 7.853, 20.111], [1.42, 2.389, 22.217], [8.423, 2.39, 22.215], [3.17, 10.298, 23.312], [8.426, 3.756, 23.692], [8.11, 5.311, 19.82], [9.696, 7.841, 14.63], [3.17, 5.05, 23.317], [6.674, 1.272, 21.923], [6.668, 2.596, 18.157], [4.922, 6.198, 23.743], [8.424, 9.004, 23.684], [10.128, 9.347, 15.987], [3.17, 9.05, 21.725], [6.448, 10.323, 17.534], [2.8, 6.532, 17.381], [10.228, 1.3, 19.144], [0.182, 0.647, 17.097], [7.054, 1.046, 15.419], [7.078, 7.376, 16.029], [0.938, 4.561, 11.865], [10.375, 6.192, 14.236], [5.187, 10.385, 19.801], [9.129, 3.981, 16.512], [6.522, 7.878, 18.405], [3.972, 2.258, 14.009], [10.202, 6.297, 18.875], [9.752, 2.26, 13.766], [1.457, 8.52, 16.214], [7.786, 1.286, 13.323], [1.605, 4.57, 16.965], [1.163, 6.522, 12.97], [5.912, 9.543, 14.638], [0.666, 2.853, 15.481], [2.972, 2.917, 19.699]]}, "structure_after_r2SCAN": {"cell_angstrom": [10.5, 10.5, 29.0], "elements": "O Si Si Si O O O Si O O O O O O O Si O O Si Si O O Si O O Si O O Si O Si O Si O Si O O O Si O O O O O Si Si O O O Si O O O O Si O O Si O O O O O Si O Si O Si Si Si O O O O O Hf O Hf O O Hf Hf Hf Hf Hf O O O Hf O O O O Hf O Hf O O O O O O O O O O O O O Hf O Hf Hf O Hf Hf O O O O Hf Hf O O O Hf O O Hf O Hf Hf Hf O O O Hf O O O O Hf O O O Yb O Yb O Ga Ga O Ga O O O Yb O O Yb O O O Ga", "tags": "11101010011010101100010010001110100001111110111101101010100001010011101011112111111121212122222122121222122212212221111121112221112222112212212111111111111111111111", "positions_angstrom": [[9.803, 4.792, 12.873], [6.083, 9.993, 10.187], [2.035, 7.452, 11.947], [6.634, 8.382, 7.515], [5.859, 2.998, 10.574], [3.826, 2.789, 8.83], [4.973, 0.62, 9.745], [9.465, 2.589, 8.282], [0.504, 2.255, 7.818], [5.261, 7.087, 13.226], [1.154, 7.755, 10.602], [0.215, 10.23, 7.776], [7.322, 0.376, 10.748], [9.564, 5.928, 6.095], [5.342, 9.257, 11.451], [0.152, 10.073, 6.14], [0.411, 2.715, 11.849], [7.9, 4.419, 11.17], [8.408, 1.641, 5.846], [4.251, 2.934, 7.29], [5.741, 6.997, 7.516], [3.282, 3.418, 16.358], [5.97, 5.375, 7.437], [7.142, 5.053, 6.374], [7.878, 6.352, 13.146], [5.689, 0.572, 6.108], [8.088, 7.968, 6.971], [10.138, 7.206, 8.405], [10.454, 1.58, 10.829], [8.437, 2.639, 15.391], [6.472, 4.47, 10.418], [8.391, 1.663, 7.48], [4.559, 2.139, 10.128], [6.766, 9.087, 8.957], [2.854, 0.858, 6.153], [1.548, 0.157, 5.481], [4.211, 0.313, 5.438], [1.164, 0.889, 10.005], [0.082, 6.7, 9.912], [5.746, 5.806, 10.973], [4.696, 4.469, 12.82], [8.012, 9.15, 12.549], [2.216, 4.007, 13.039], [4.683, 4.481, 6.99], [8.638, 5.615, 11.96], [3.686, 2.099, 15.559], [2.553, 0.93, 15.704], [9.359, 2.229, 9.834], [3.076, 2.492, 6.228], [2.871, 7.974, 16.528], [0.751, 5.219, 10.141], [6.43, 4.784, 8.873], [9.248, 6.657, 10.878], [9.149, 4.119, 7.886], [4.722, 5.958, 12.189], [2.651, 0.53, 7.764], [3.308, 6.47, 11.574], [9.586, 7.378, 6.872], [9.504, 0.503, 5.447], [8.792, 3.213, 5.447], [6.974, 1.133, 5.257], [3.586, 2.351, 11.42], [6.045, 9.573, 6.602], [0.975, 1.264, 15.724], [5.433, 1.809, 7.144], [8.686, 4.574, 6.392], [9.715, 0.548, 11.829], [8.138, 0.166, 12.115], [3.601, 3.261, 12.784], [1.196, 0.878, 8.397], [3.669, 8.854, 17.702], [10.424, 8.464, 5.975], [8.656, 2.753, 19.949], [0.195, 0.441, 14.538], [2.333, 4.568, 18.957], [7.696, 8.077, 14.15], [10.19, 1.26, 21.775], [3.478, 6.278, 19.206], [10.31, 5.276, 15.771], [9.483, 8.368, 17.544], [5.212, 1.282, 18.235], [10.358, 8.472, 19.396], [8.226, 6.694, 18.058], [7.028, 9.391, 19.488], [6.69, 5.038, 23.163], [1.734, 7.644, 19.904], [4.941, 8.99, 23.528], [1.148, 10.054, 19.376], [4.941, 7.622, 22.057], [5.125, 5.239, 19.093], [3.186, 3.788, 21.577], [6.69, 6.506, 21.769], [10.193, 3.788, 21.58], [10.189, 5.037, 23.166], [3.188, 1.259, 21.772], [5.722, 8.603, 16.547], [4.937, 3.741, 23.528], [1.442, 8.987, 23.529], [5.032, 1.425, 16.157], [10.189, 6.507, 21.773], [4.497, 7.807, 19.998], [1.442, 3.74, 23.54], [1.439, 0.93, 23.59], [8.44, 0.934, 23.589], [2.637, 8.737, 12.712], [8.436, 6.185, 23.587], [6.697, 3.786, 21.58], [4.941, 0.932, 23.582], [4.904, 2.673, 19.911], [4.94, 2.372, 22.056], [6.697, 9.036, 21.574], [9.925, 4.452, 19.65], [1.439, 7.622, 22.054], [1.439, 6.184, 23.587], [8.44, 7.624, 22.055], [4.546, 8.877, 13.224], [3.222, 1.186, 18.666], [8.796, 10.269, 19.385], [10.298, 3.48, 17.892], [1.234, 2.49, 20.039], [10.19, 10.284, 23.16], [3.183, 9.632, 19.566], [7.787, 4.92, 17.314], [4.019, 8.078, 15.385], [3.192, 6.508, 21.773], [6.692, 10.287, 23.159], [10.192, 9.036, 21.573], [8.284, 9.785, 15.376], [6.642, 3.969, 19.364], [8.444, 7.842, 19.97], [1.439, 2.375, 22.064], [8.442, 2.376, 22.062], [3.189, 10.283, 23.159], [8.445, 3.742, 23.538], [8.125, 5.31, 19.742], [9.674, 7.802, 14.567], [3.189, 5.036, 23.164], [6.693, 1.258, 21.769], [6.704, 2.52, 18.04], [4.942, 6.184, 23.59], [8.443, 8.99, 23.53], [10.122, 9.312, 15.878], [3.189, 9.035, 21.572], [6.457, 10.269, 17.46], [2.82, 6.478, 17.227], [10.237, 1.284, 19.037], [0.199, 0.606, 17.006], [7.059, 0.988, 15.375], [7.066, 7.331, 15.941], [0.975, 4.544, 11.834], [10.355, 6.152, 14.186], [5.187, 10.338, 19.691], [9.074, 3.942, 16.467], [6.543, 7.853, 18.308], [4.009, 2.244, 13.972], [10.21, 6.259, 18.742], [9.739, 2.254, 13.705], [1.445, 8.464, 16.087], [7.79, 1.229, 13.302], [1.586, 4.511, 16.863], [1.161, 6.485, 12.927], [5.93, 9.522, 14.59], [0.694, 2.813, 15.396], [2.996, 2.918, 19.559]]}, "run_times": ["melt and quench of 2 cells with the learned potential PET-MAD, 64 runs (164 atoms): 2,583 to 5,877 s each on 4 vCPUs (AMD EPYC, Intel Xeon).", "r²SCAN relaxation in VASP, 128 runs (164 atoms): 961 to 6,635 s each on 16 vCPUs (AMD EPYC, Intel Xeon).", "HSE06 single point in VASP, 4 runs (164 atoms): 1,147 to 1,885 s each on 16 vCPUs (AMD EPYC, Intel Xeon)."]}